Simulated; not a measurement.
{"material": "amorphous SiO₂/largely crystalline HfO₂ with an oxide layer of 50% B and 50% Lu", "family": "dipole layers between amorphous silica and largely crystalline hafnia", "design": {"dopant": "B", "codopant": "Lu", "share": 50}, "added_cations_1e14_per_cm2": {"B": 3.63, "Lu": 3.63}, "method": "Learned potentials made this structure. NEP89 quenched the two films, and PET-MAD relaxed them, and then, with every mass set to 25 u, melted the middle of the stack at 5000 K, held it at 3200 K for 4.5 ps, cooled it to 1400 K in 9 ps and then to 100 K, and relaxed it. r²SCAN at 500 eV (PAW, Γ point, dipole correction) then relaxed it for up to 12 steps, towards 0.12 eV/Å. Atoms tagged 0 stayed where the potentials put them, and those tagged 2 moved as one body. The undoped stacks' and crystalline oxides' values were calculated beforehand in the DFT code, with the same PAW files. A threshold shift is the vacuum step of a blank, which is the same stack with a layer of HfO₂, less this stack's.", "check_against_measurements": "This method missed its check: for six elements, differences between mean shifts were 0.32 V off, where 0.25 was allowed and predicting no change gives 0.44. That supports a large change's direction, and not its size. The other quantities are unchecked. No measured shift was compared for B. No measured shift was compared for Lu.", "limits": "There is no silicon channel, gate metal or fixed charge, and the layer was put at the interface by hand. The potentials have no explicit long-range electrostatics. PET-MAD's energies favour large dipoles more than r²SCAN's do, so it probably exaggerates differences between layers. The slab's free faces can set its gap. The melt's height is fixed by an assumed volume for each oxide, which the added thickness mostly repeats.", "note": "This is one small glass. Its step scatters from glass to glass by 0.6 to 1.2 V, depending on the layer, so only the mean of many is a prediction. A state's shares are as the DFT code divides it among the atoms, and another division would give other shares.", "zero_of_the_shifts": "The blank only adds HfO₂ to HfO₂, which should shift nothing, yet its vacuum step lies 0.26 ± 0.05 V from that of the stack with no layer, for an unknown cause. So the zero of these shifts is unsure by about that much, and those from the blank were mostly more negative than the measured ones. This layer's mean shift is negative from the blank and positive from the stack with no layer, so the calculation doesn't show which way it moves a threshold.", "threshold_shift_of_all_cells_V": {"mean": -0.141, "standard_error": 0.079, "cells": 125, "mean_from_the_stack_with_no_layer": 0.133}, "r2SCAN": {"vacuum_step_hafnia_less_silica_eV": -1.246, "slab_gap_eV": 3.614, "highest_filled_state_shares": {"O": 0.87, "Si": 0.0, "Hf": 0.01, "B": 0.0, "Lu": 0.11}, "lowest_empty_state_shares": {"O": 0.41, "Si": 0.0, "Hf": 0.59, "B": 0.0, "Lu": 0.0}, "threshold_shift_V": -0.429, "largest_force_left_eV_per_angstrom": 0.092, "dopants": {"B": {"effective_coordination_number": 3.12, "oxygen_bond_angstrom": 1.391, "share_of_its_oxygens_on_Si": 0.5, "share_of_its_oxygens_on_Hf": 0.3}, "Lu": {"effective_coordination_number": 4.67, "oxygen_bond_angstrom": 2.17, "share_of_its_oxygens_on_Si": 0.41, "share_of_its_oxygens_on_Hf": 0.59}}, "Si_O_Si_bridges": 41, "oxygens_on_one_Si": 14, "O_O_bonds": 0}, "structure_from_the_learned_potentials": {"cell_angstrom": [10.5, 10.5, 29.0], "elements": "O O O Si O O O Si Si Si O O O O Si O O O O O O O O O O Si Si O O O Si Si O Si O O Si O O O Si Si Si O Si O O Si O O O O O O O O Si O Si O O Si Si O Si O Si Si O Si O O O Hf O O Hf O O Hf O O O Hf O O Hf Hf Hf O O Hf Hf O O O Hf Hf O O O O O O O Hf O Hf Hf Hf O O O O O O O Hf O O Hf O O Hf O Hf O O O Hf Hf O Hf O O O O O O O O Hf Hf O O O O B O Lu O O O Lu B Lu B O O O O Lu O B", "tags": "10011101101011011000001010011010111000100000101001110010001011000011011122122111111212222111221121222212211112121222111122112111111121211222212111111111111111111111", "positions_angstrom": [[10.135, 10.483, 11.685], [8.244, 7.063, 5.238], [1.873, 1.411, 7.057], [0.473, 3.23, 12.391], [9.635, 2.242, 12.923], [2.264, 6.275, 10.294], [1.326, 9.439, 7.326], [6.224, 5.084, 10.576], [9.921, 2.765, 9.674], [7.905, 9.722, 8.534], [6.691, 5.213, 12.105], [9.821, 8.393, 6.516], [7.005, 10.022, 9.829], [0.132, 9.914, 14.258], [4.308, 3.884, 6.447], [9.324, 8.124, 12.824], [5.796, 3.549, 10.132], [9.495, 9.501, 8.863], [7.973, 9.884, 5.323], [5.726, 4.216, 5.723], [7.394, 2.097, 5.59], [3.8, 10.243, 7.552], [5.158, 2.736, 16.439], [7.485, 3.846, 7.64], [7.287, 5.684, 9.497], [7.238, 3.66, 6.027], [0.405, 1.994, 6.807], [0.598, 2.841, 10.789], [4.821, 5.932, 10.488], [1.698, 5.361, 7.793], [6.51, 10.243, 11.368], [2.68, 9.256, 8.174], [1.603, 2.604, 13.326], [2.555, 9.312, 11.379], [8.775, 1.861, 10.398], [7.784, 0.582, 7.653], [1.443, 4.853, 6.263], [3.001, 4.612, 5.752], [3.256, 5.166, 12.605], [8.394, 4.509, 5.248], [8.338, 4.94, 8.498], [3.43, 1.327, 7.447], [1.965, 6.646, 8.732], [0.536, 7.417, 8.789], [9.029, 1.17, 11.832], [4.382, 4.26, 8.05], [9.422, 4.276, 9.473], [0.031, 8.687, 7.919], [7.431, 8.528, 7.495], [2.374, 9.548, 9.778], [7.682, 0.428, 12.278], [1.244, 8.482, 12.107], [0.649, 3.451, 6.17], [0.347, 5.81, 5.459], [5.189, 0.532, 11.773], [4.195, 2.248, 6.36], [9.213, 5.822, 5.774], [9.158, 5.789, 7.401], [3.389, 5.339, 10.994], [9.852, 1.128, 5.926], [9.853, 7.185, 15.058], [10.454, 9.333, 12.745], [8.248, 0.815, 6.099], [3.086, 7.684, 8.114], [8.273, 8.459, 6.08], [10.147, 2.132, 8.202], [8.526, 7.599, 14.199], [4.356, 3.33, 9.384], [3.798, 1.894, 8.919], [4.07, 4.28, 13.787], [7.364, 6.553, 13.972], [3.171, 4.394, 15.133], [9.249, 1.041, 21.486], [5.326, 9.878, 22.187], [5.406, 2.304, 19.748], [4.052, 2.735, 23.384], [5.525, 6.198, 21.874], [10.45, 0.476, 16.701], [9.666, 7.783, 20.985], [3.171, 5.365, 19.551], [3.884, 8.416, 11.613], [4.857, 8.414, 16.681], [1.01, 2.753, 16.701], [2.945, 7.761, 23.131], [0.791, 10.002, 19.498], [1.157, 4.411, 21.691], [5.419, 2.665, 21.844], [7.879, 0.998, 23.022], [0.487, 6.407, 21.674], [5.037, 6.155, 19.76], [8.16, 10.189, 17.419], [9.934, 9.115, 16.315], [2.705, 4.414, 22.994], [3.506, 9.716, 23.579], [8.961, 3.87, 21.191], [7.254, 6.965, 20.843], [0.086, 2.609, 21.951], [7.366, 0.496, 19.231], [6.124, 8.146, 22.676], [6.974, 5.986, 23.371], [3.911, 4.318, 21.348], [6.439, 4.384, 21.467], [3.115, 4.005, 18.245], [8.839, 9.519, 22.984], [1.25, 8.356, 22.221], [8.42, 7.564, 19.235], [7.27, 2.727, 16.087], [4.251, 0.742, 19.363], [7.67, 4.076, 19.538], [8.1, 7.62, 22.546], [2.818, 1.243, 15.263], [9.248, 2.668, 23.504], [5.5, 9.654, 20.076], [1.574, 2.744, 23.556], [1.675, 6.169, 23.435], [1.229, 0.752, 22.016], [10.019, 8.001, 18.011], [6.566, 9.603, 16.437], [5.218, 7.037, 12.94], [3.32, 9.378, 18.73], [10.336, 9.848, 21.422], [3.978, 7.788, 21.472], [1.494, 8.846, 16.713], [2.967, 3.039, 16.545], [6.262, 0.055, 23.762], [4.899, 7.983, 18.822], [5.396, 5.2, 14.212], [8.214, 2.246, 18.998], [8.003, 8.849, 15.146], [1.551, 8.227, 18.63], [4.01, 0.801, 13.398], [2.817, 1.268, 17.996], [8.011, 4.312, 22.869], [2.338, 7.076, 14.648], [6.542, 0.937, 21.457], [1.438, 6.496, 19.878], [6.494, 4.313, 17.85], [6.772, 2.75, 23.352], [9.404, 6.044, 22.882], [3.928, 0.939, 21.508], [4.13, 6.026, 23.393], [0.795, 1.388, 18.357], [2.804, 1.134, 23.155], [0.578, 2.422, 19.924], [6.031, 0.754, 15.205], [3.198, 6.934, 18.212], [6.303, 8.695, 11.82], [6.362, 3.447, 16.899], [3.221, 3.855, 10.398], [0.628, 1.537, 14.862], [8.711, 5.605, 18.999], [5.635, 0.316, 17.87], [4.15, 9.503, 14.436], [4.253, 7.275, 14.864], [6.258, 5.954, 13.247], [3.253, 9.963, 16.399], [5.132, 8.081, 12.073], [0.215, 4.767, 12.687], [2.544, 0.165, 12.236], [8.466, 9.601, 20.026], [6.82, 8.039, 18.092], [0.823, 6.572, 13.49], [4.478, 2.782, 13.426], [6.17, 1.951, 15.76]]}, "structure_after_r2SCAN": {"cell_angstrom": [10.5, 10.5, 29.0], "elements": "O O O Si O O O Si Si Si O O O O Si O O O O O O O O O O Si Si O O O Si Si O Si O O Si O O O Si Si Si O Si O O Si O O O O O O O O Si O Si O O Si Si O Si O Si Si O Si O O O Hf O O Hf O O Hf O O O Hf O O Hf Hf Hf O O Hf Hf O O O Hf Hf O O O O O O O Hf O Hf Hf Hf O O O O O O O Hf O O Hf O O Hf O Hf O O O Hf Hf O Hf O O O O O O O O Hf Hf O O O O B O Lu O O O Lu B Lu B O O O O Lu O B", "tags": "10011101101011011000001010011010111000100000101001110010001011000011011122122111111212222111221121222212211112121222111122112111111121211222212111111111111111111111", "positions_angstrom": [[10.168, 10.447, 11.553], [8.244, 7.063, 5.238], [1.873, 1.411, 7.057], [0.563, 3.19, 12.297], [9.758, 2.176, 12.875], [2.272, 6.262, 10.289], [1.326, 9.439, 7.326], [6.24, 5.074, 10.518], [9.919, 2.767, 9.658], [7.905, 9.722, 8.534], [6.724, 5.168, 12.035], [9.821, 8.393, 6.516], [7.031, 9.996, 9.837], [0.187, 9.866, 14.102], [4.308, 3.884, 6.447], [9.388, 8.064, 12.645], [5.828, 3.535, 10.085], [9.495, 9.501, 8.863], [7.973, 9.884, 5.323], [5.726, 4.216, 5.723], [7.394, 2.097, 5.59], [3.8, 10.243, 7.552], [5.286, 2.685, 16.231], [7.485, 3.846, 7.64], [7.29, 5.716, 9.458], [7.238, 3.66, 6.027], [0.405, 1.994, 6.807], [0.651, 2.782, 10.706], [4.841, 5.921, 10.429], [1.698, 5.361, 7.793], [6.575, 10.246, 11.372], [2.68, 9.256, 8.174], [1.724, 2.626, 13.226], [2.633, 9.309, 11.34], [8.772, 1.884, 10.398], [7.784, 0.582, 7.653], [1.443, 4.853, 6.263], [3.001, 4.612, 5.752], [3.301, 5.164, 12.566], [8.394, 4.509, 5.248], [8.338, 4.94, 8.498], [3.43, 1.327, 7.447], [1.965, 6.646, 8.732], [0.536, 7.417, 8.789], [9.085, 1.141, 11.79], [4.382, 4.26, 8.05], [9.42, 4.28, 9.479], [0.031, 8.687, 7.919], [7.431, 8.528, 7.495], [2.398, 9.572, 9.759], [7.752, 0.412, 12.29], [1.318, 8.462, 12.0], [0.649, 3.451, 6.17], [0.347, 5.81, 5.459], [5.255, 0.564, 11.682], [4.195, 2.248, 6.36], [9.213, 5.822, 5.774], [9.158, 5.789, 7.401], [3.421, 5.336, 10.956], [9.852, 1.128, 5.926], [9.95, 7.116, 14.877], [10.5, 9.285, 12.595], [8.248, 0.815, 6.099], [3.086, 7.684, 8.114], [8.273, 8.459, 6.08], [10.147, 2.132, 8.202], [8.621, 7.531, 14.032], [4.375, 3.316, 9.372], [3.798, 1.894, 8.919], [4.145, 4.256, 13.71], [7.443, 6.5, 13.864], [3.259, 4.396, 15.057], [9.483, 0.958, 21.264], [5.56, 9.795, 21.965], [5.697, 2.193, 19.522], [4.286, 2.652, 23.162], [5.759, 6.116, 21.652], [10.573, 0.416, 16.524], [9.888, 7.698, 20.76], [3.384, 5.303, 19.349], [3.966, 8.415, 11.528], [5.014, 8.362, 16.515], [1.14, 2.704, 16.565], [3.179, 7.678, 22.909], [0.97, 9.926, 19.288], [1.391, 4.328, 21.469], [5.653, 2.582, 21.622], [8.113, 0.916, 22.8], [0.721, 6.324, 21.452], [5.252, 6.078, 19.536], [8.31, 10.089, 17.188], [10.054, 9.059, 16.137], [2.939, 4.331, 22.772], [3.74, 9.633, 23.357], [9.182, 3.773, 20.963], [7.477, 6.872, 20.627], [0.32, 2.526, 21.729], [7.557, 0.41, 19.013], [6.358, 8.064, 22.454], [7.208, 5.903, 23.15], [4.145, 4.235, 21.127], [6.673, 4.301, 21.245], [3.36, 3.9, 18.1], [9.073, 9.436, 22.763], [1.484, 8.273, 21.999], [8.613, 7.462, 19.022], [7.384, 2.631, 15.798], [4.447, 0.684, 19.148], [7.906, 3.952, 19.297], [8.334, 7.537, 22.324], [2.929, 1.203, 15.126], [9.482, 2.585, 23.282], [5.714, 9.601, 19.848], [1.808, 2.661, 23.334], [1.909, 6.087, 23.213], [1.463, 0.669, 21.794], [10.205, 7.919, 17.809], [6.696, 9.541, 16.218], [5.267, 6.995, 12.867], [3.504, 9.312, 18.562], [10.57, 9.766, 21.201], [4.212, 7.705, 21.251], [1.651, 8.838, 16.536], [3.093, 2.978, 16.4], [6.496, -0.028, 23.54], [5.093, 7.914, 18.63], [5.474, 5.164, 14.139], [8.498, 2.124, 18.751], [8.127, 8.803, 14.947], [1.732, 8.154, 18.412], [4.106, 0.773, 13.328], [2.967, 1.199, 17.823], [8.245, 4.229, 22.648], [2.366, 7.054, 14.543], [6.776, 0.854, 21.236], [1.646, 6.42, 19.66], [6.721, 4.191, 17.621], [7.006, 2.668, 23.13], [9.638, 5.961, 22.66], [4.162, 0.856, 21.286], [4.364, 5.944, 23.171], [0.926, 1.327, 18.173], [3.038, 1.052, 22.933], [0.828, 2.368, 19.732], [6.072, 0.69, 14.97], [3.395, 6.861, 17.99], [6.364, 8.722, 11.883], [6.525, 3.356, 16.653], [3.246, 3.846, 10.388], [0.732, 1.482, 14.724], [8.912, 5.498, 18.757], [5.799, 0.262, 17.642], [4.229, 9.43, 14.29], [4.284, 7.169, 14.803], [6.318, 5.915, 13.174], [3.406, 9.929, 16.261], [5.191, 8.082, 12.056], [0.238, 4.718, 12.541], [2.604, 0.151, 12.206], [8.65, 9.514, 19.813], [7.004, 7.969, 17.895], [0.922, 6.521, 13.307], [4.565, 2.771, 13.342], [6.253, 1.892, 15.509]]}, "run_times": ["melt and quench of 2 cells with the learned potential PET-MAD, 64 runs (164 atoms): 3,859 to 5,714 s each on 4 vCPUs (AMD EPYC, Intel Xeon).", "r²SCAN relaxation, 127 runs (164 atoms): 118 to 786 s each on 16 vCPUs (AMD EPYC, Intel Xeon).", "HSE06 single point, 4 runs (164 atoms): 453 to 815 s each on 16 vCPUs (AMD EPYC, Intel Xeon)."]}